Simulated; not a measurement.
{"formula": "La2Co2Br", "space_group": "P-6m2", "property": "magnetic ground state among collinear orders", "method": {"name": "r²SCAN", "program": "dft", "known_error": "On metals of V to Ni other than oxides and halides in our tests, it told rightly whether a magnet has a net moment or is an antiferromagnet in 82 of 96, made strong magnets' net moments 14% too large on average, and gave moments to 13 of 22 that have no magnetic order. Its competing phases and elements may have used any of our builds. Put on one zero, their energies agreed within 0.13 meV per atom in nine of ten, but about one magnetic run in fifty ended in another state."}, "notes": ["The moments are spins alone, and a site's is that within a sphere whose radius is about 0.4 of its atom's shortest bond.", "A label such as Co1 counts that element's sites, in the structure's order.", "Moments that are too large can reverse the polarisation's sign, as they do in iron.", "In our tests r²SCAN made most magnetic metals' net moments too large, a few by over half. A weak moment can be several times too large, and even a large one may not be real."], "caution": "Some of these results are doubtful; see the notes after them.", "structure": {"cell": {"a": 4.068, "c": 8.678}, "sites": [["La", "2g", 0, 0, 0.2219], ["Co", "1c", "1/3", "2/3", 0], ["Co", "1e", "2/3", "1/3", 0], ["Br", "1d", "1/3", "2/3", 0.5]], "relaxed_in": "r²SCAN", "starting_structure": "a calculated one, made by putting other elements into a structure from the Materials Project or the Crystallography Open Database and relaxing it with the learned potential PET-OMat"}, "values": {"magnetic_order": "ferromagnetic", "kind_of_order_is_decided_in_this_method": false, "net_moment_μB_per_formula_unit": 2.61, "magnetisation_T": 0.24, "site_moments_μB": {"La": -0.11, "Co1": 1.67, "Co2": 1.71}, "spin_polarisation_at_fermi_level_percent": -43, "list_of_orders": [{"order": "parallel spins", "energy_meV_per_magnetic_atom": 0}, {"order": "spins opposed in none of the Co1–Co2 pairs at 2.35 Å and all of the Co1–Co1 pairs at 8.68 Å", "energy_meV_per_magnetic_atom": 1.4}, {"order": "spins opposed in 1/3 of the Co1–Co2 pairs at 2.35 Å and none of the Co1–Co1 pairs at 8.68 Å", "energy_meV_per_magnetic_atom": 93}]}, "ground_state": {"method": "r²SCAN", "program": "dft", "energy_above_hull_meV_per_atom": 0}, "notes_on_the_results": {"notes": ["By their coarse meshes of k-points, the list's energies can be several meV off.", "The polarisation is averaged over about 0.1 eV, and is negative since it favours the minority spin.", "The magnetic order is undecided, since the lowest states are too close to rank with confidence. The values are for one of them.", "This is the lowest state found from 11 collinear starts. The list's distances and energies, per Co, are from rougher runs with fewer k-points, on the structure relaxed from parallel spins. The list leaves out further states, from +94 up."]}}